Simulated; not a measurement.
{"formula": "LiAlGe", "space_group": "F-43m", "property": "point defect", "of": {"defect": "B on Ge's site"}, "method": {"name": "HSE06 supercell at one k-point, with the atoms held where r²SCAN left them after a search in PBEsol, and corrected for its size", "program": "VASP 6.6.1, with our DFT code for the band gap and the permittivities, and pydefect 0.10.1 for the correction"}, "notes": ["Charges from +1 to −1 were calculated, in a supercell of 48 atoms whose images lie 10.3 Å apart. There, at one mean-value k-point, away from Γ, VASP relaxed eight defect structures with PBEsol, and then, with r²SCAN, the best at each charge that the defect held. A relaxation stops, often at its first step in the second functional, once it is predicted to gain under 4 meV more in the first or 8 meV in the second, and that gain is counted. One that runs out of steps may have up to 50 meV left. The size correction (after Kumagai and Oba) uses a static permittivity of 16.9.", "Only the nearest neighbours are listed, so longer bonds may be left out.", "A shallow level's depth isn't the hybrid's own, since the model takes its mass and permittivity from the study in r²SCAN."], "caution": "Some of these results are doubtful; see the notes after them.", "values": {"host_band_gap_eV": 0.42, "stable_charges": [0, -1], "transition_levels": [{"charges": "0/-1", "above_valence_band_eV": 0.02, "below_conduction_band_eV": 0.4, "kind": "shallow acceptor"}]}, "structure": {"cell": {"a": 5.968}, "sites": [["Li", "4a", 0, 0, 0], ["Al", "4b", 0.5, 0.5, 0.5], ["Ge", "4c", 0.25, 0.25, 0.25]], "relaxed_in": "r²SCAN", "starting_structure": "a measured one from the Crystallography Open Database"}, "ground_state": {"method": "r²SCAN", "program": "our DFT code", "energy_above_hull_meV_per_atom": 0, "magnetic_order": "none"}, "notes_on_the_results": {"notes": ["VASP then ran HSE06 on two of the defect's structures and on the perfect cell, with the atoms held. Those are the states that were stable in r²SCAN or might become so, and the hybrid hasn't tested any other charge. The valence-band top is the perfect cell's highest level, moved by r²SCAN's step from its k-point to the true top, and the gap of 0.4 eV is HSE06's by our DFT code.", "As the Fermi level rises through the gap, the defect's charge goes from 0 to −1. (0/−1) is shallow: no deeper state of its hole was found, and a hydrogen-like model with a calculated band mass of 0.41 free-electron masses binds it by roughly 0.02 eV. No positive state was found to be stable in the gap.", "Counting from the valence-band top, the study from r²SCAN's energies, in the same gap, has (0/−1) shallow, about 0.02 eV from the valence-band top by a hydrogen-like model.", "At a charge of −1, it has 4 Al at 2.31 Å and 4 Li at 2.45 Å, where Ge had 4 Li at 2.58 Å and 4 Al at 2.58 Å.", "In HSE06 some of the charge is in a band at a charge of 0, so that state is left out.", "These further numbers aren't settled. A state at a charge of 0 isn't counted, since some of the charge is in a band. If it is counted, then by HSE06's own states, at 0 and −1, (0/−1) lies 0.46 eV inside the valence band. The energy of so spread a hole depends on the cell. At its one k-point, the perfect crystal's highest filled level lies 0.82 eV below the valence-band top, and the hole gains up to 0.15 eV by exchange with itself.", "The remaining notes are on the crystal's structure and ground state.", "Learned potentials relaxed some other structures of this formula and put them higher, and DFT didn't calculate them, so one may still be lower.", "In r²SCAN, a gap as narrow as this crystal's is often half the real one, or less."], "on_the_method": {"known_error": "Only two deep acceptors' levels were checked, which were 0.06 and 0.13 eV deeper than measured."}}, "run_times": {"this_property": ["Our DFT code, r²SCAN single point (3 atoms, 6×6×6 k-mesh): 4 s on 4 vCPUs (AMD EPYC).", "Our DFT code, HSE06 single point with band energies (3 atoms, 7×7×7 k-mesh, bands at 2 k-points): 19 s on 16 vCPUs (AMD EPYC).", "Our DFT code, r²SCAN single point with band energies (3 atoms, 7×7×7 k-mesh, bands at 4 k-points): 5 s on 4 vCPUs (AMD EPYC).", "Our DFT code, r²SCAN DFPT Γ-point phonons, permittivity and Born charges with their ground state (3 atoms, 7×7×7 k-mesh, 10×10×10 k-mesh for the density and further k-points of its own for the field's response): 20 s on 4 vCPUs (AMD EPYC).", "pydefect, finite-size charge corrections, 8 runs: 2 to 3 s each on 4 vCPUs, summing to 19 s.", "Its runs, timed or not, include those on the perfect crystal, and the semilocal search for the defect's structures."]}}